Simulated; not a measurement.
{"step": "cyclo[CH2CH2CHCHCH]* → CpH* + H*", "abbreviations": {"CpH": "cyclopentadiene, C5H6"}, "face": "Rh(211)", "about": "Part of a network of reactions for the thermal atomic layer deposition of Rh on itself. The slab was cut from the crystal at rev-vdW-DF2's lattice (a = 3.811 Å), and is 8.4 Å thick, with its lowest 50% of atoms held. It has (111) terraces three atoms wide, between (100) steps. In rev-vdW-DF2's tests of this slab with Cl, CO and an adatom, a finer k-mesh than the energies' moved an energy of adsorption by up to 0.02 eV (1.3%), a wider cell (where the site was the same) by 0.006 eV (0.4%), and more held layers by 0.03 eV (1.7%), where the percentages are of those energies' mean size. The clean slab has no moment in rev-vdW-DF2, but r²SCAN+rVV10 has a magnetic state that is 2 meV an atom lower, which isn't used.", "method": "Plane-wave PAW DFT in our DFT code. rev-vdW-DF2 made the structures and vibrations, from starts that learned potentials proposed, and r²SCAN+rVV10, optB88-vdW and RPBE are single points on those structures. optB88-vdW is close kin to rev-vdW-DF2, so their agreement shows little, and RPBE has no dispersion, so it binds large fragments too weakly. A star marks what is adsorbed. Each fragment is alone in its cell on a clean face, where a film that grows is crowded and rough. Energies are electronic, with no zero-point energy unless they say so. The slab is Rh72, with its lowest 36 atoms held, in a cell of 1.07 nm² by 25 Å, with a dipole correction. Its k-mesh is 2×2 shifted for structures and 3×3 for energies, which are extrapolated from a Gaussian smearing of 0.2 eV. Each energy had a search for lower electronic states. rev-vdW-DF2's also tested for a magnet, and the other methods have spin only where it found one. Wavenumbers are with the slab held still, so by the reduced mass the stretch of a bond to one of its atoms is too low, by up to about half where that atom is much the lighter. Reactants and products are each at their lowest found, and apart, from runs that aren't among those timed here. Atoms count as bonded within 1.22 times the sum of their covalent radii plus 0.1 Å, and hollows of different stacking aren't told apart.", "search": "The learned potential PET-MAD began 18 scans and 40 guesses with the bonds half made, and refined the lowest, which it also tried at 24 other places. Another learned potential climbed from 32 copies of the lowest tops. DFT tried 2 of the lowest paths, and a lower one may exist. Moves between sites and conformers are taken to be faster than the step. One calculator jumped between all these structures, which is the likely cause of any warning on its trajectory's energy.", "known_errors": ["Against 15 barriers of small molecules on Ru, Rh, Ir and NiAl, derived from measurements (three are those of functionals that match molecular beams, one of them RPBE), the mean absolute error was 0.41 eV (46% of the mean size) in rev-vdW-DF2, 0.50 (55%) in r²SCAN+rVV10, 0.35 (39%) in optB88-vdW and 0.16 (18%) in RPBE. On average rev-vdW-DF2 put the 7 from the gas 0.56 eV (77%) too low, the 5 splittings on the surface 0.29 eV (31%) too low and the 3 recombinations 0.28 eV (22%) too high. In rev-vdW-DF2, 29 differences between them of over 0.2 eV (0.87 on average) were 58% off, and 86% had the right sign. So rev-vdW-DF2 missed our pass mark (0.2 eV and 25%, with differences under 50% off and 85% right in sign). RPBE met it. Trends between faces are barely tested. No measured case had a halogen, a precursor or a large ligand, or was on Mo or a silicide.", "A random 162 steps were searched again on PET-MAD alone, about three times as hard and from another seed. In rev-vdW-DF2 its top was over 0.1 eV lower (about 14% of a typical barrier) in 24, and that much higher in 11. Only 10 of the lower ones were converged saddles that lead to the products, and those were at most 0.5 eV lower.", "As a test of the program alone, VASP made r²SCAN+rVV10 single points on the same structures for 1099 steps of smaller fragments without spin. Its barriers differed from our DFT code's by a mean 0.004 eV (0.6% of their mean size), and by at most 0.03."], "outcome": "The top is a saddle that was converged on DFT's forces, with a negative curvature along its mode. DFT relaxations from its two sides gave the structures before and after it. Those could stop at 0.05 eV/Å, so either may be a shelf and no true minimum.", "top_above_the_reactants_eV": {"rev-vdW-DF2": 0.2, "r²SCAN+rVV10": 0.18, "optB88-vdW": 0.3, "RPBE": 0.36, "range": "0.18 eV, 69% of their mean size (0.12 eV without RPBE)"}, "reaction_energy_eV": {"rev-vdW-DF2": -0.46, "r²SCAN+rVV10": -0.52, "optB88-vdW": -0.39, "RPBE": -0.31, "range": "0.21 eV, 50% of their mean size (0.13 eV without RPBE)", "signs": "agree"}, "rates": {"about": "By transition-state theory, at kT/h over the highest in free energy of the top and the two sides, with no tunnelling, diffusion or count of equivalent paths. Where two fragments meet, a constant is per site, and is to be multiplied by both coverages. The adsorbate's atoms vibrate harmonically on a rigid slab, with imaginary modes and those under 50 cm⁻¹ raised to that, which understates the entropy of what is loosely bound.", "°C": [200, 300, 400], "forward": {"rev-vdW-DF2_zero_point_change_to_the_top_eV": -0.13, "rev-vdW-DF2_prefactor_over_the_top_at_300_°C_per_s": "8.7e+11", "log10_rate_constant_per_s": {"rev-vdW-DF2": [11.2, 11.4, 11.5], "r²SCAN+rVV10": [11.4, 11.5, 11.6], "optB88-vdW": [10.1, 10.4, 10.7], "RPBE": [9.5, 10.0, 10.3], "range": [1.9, 1.5, 1.3], "range_without_RPBE": [1.3, 1.1, 0.9]}}, "backward": {"rev-vdW-DF2_zero_point_change_to_the_top_eV": 0.0, "rev-vdW-DF2_prefactor_over_the_top_at_300_°C_per_s": "5.4e+12", "log10_rate_constant_per_s": {"rev-vdW-DF2": [5.8, 7.0, 7.9], "r²SCAN+rVV10": [5.3, 6.6, 7.5], "optB88-vdW": [5.4, 6.7, 7.6], "RPBE": [5.6, 6.9, 7.8], "range": [0.5, 0.4, 0.4], "range_without_RPBE": [0.5, 0.4, 0.4]}}}, "in_rev-vdW-DF2": {"apart": {"cyclo[CH2CH2CHCHCH]*": "C to 2 Rh; C to 1 Rh (×2)", "CpH*": "C to 1 Rh (×4)", "H*": "H to 2 Rh"}, "along_the_path": {"before": {"eV_against_the_top_on_the_structures_mesh": -0.09, "parting_C5–H7_Å": 1.18, "bonded": "C to 1 Rh (×4); H to 1 Rh"}, "top": {"eV_against_the_top_on_the_structures_mesh": 0.0, "parting_C5–H7_Å": 1.46, "bonded": "C to 1 Rh (×4); H to 1 Rh"}, "after": {"eV_against_the_top_on_the_structures_mesh": -0.42, "parting_C5–H7_Å": 2.55, "bonded": "C to 1 Rh (×4); H to 2 Rh"}}, "at_the_top": {"bonds_to_the_slab_Å": {"C1–Rh(s)": [2.2], "C3–Rh(s)": [2.12], "C5–Rh(s)": [2.24], "H7–Rh(s)": [1.71], "C11–Rh(s)": [2.14]}, "own_bonds_Å": {"C1–C3": 1.47, "C3–C5": 1.47, "C5–C8": 1.53, "C1–C11": 1.43, "C8–C11": 1.52}, "bader_charge_e": -0.02, "bader_charges_e": {"C1": -0.09, "C3": -0.09, "C5": -0.08, "C8": 0.04, "C11": -0.09}, "work_function_eV": {"clean": 5.15, "with_it": 4.32}, "d_band_centre_of_the_bonded_atoms_when_clean_eV": -1.6, "largest_move_of_a_slab_atom_Å": 0.12, "wavenumbers_cm-1": "780i 76 114 133 254 336 364 441 582 626 736 745 768 810 871 879 922 945 958 1020 1041 1068 1125 1206 1242 1280 1313 1370 1395 1600 2886 2916 3053 3065 3083 3102", "structure_Å": "C1 0.00 0.00 2.12; H2 -0.21 -1.02 2.45; C3 -1.02 1.06 2.12; H4 -1.99 0.93 2.59; C5 -0.33 2.35 2.00; H6 -0.77 3.23 2.48; H7 -0.30 2.93 0.66; C8 1.16 2.09 2.19; H9 1.81 2.67 1.51; H10 1.44 2.38 3.23; C11 1.30 0.59 2.04; H12 2.21 0.09 2.38; Rh(s) 0.80 -0.09 0.07; Rh(s) -1.31 1.66 0.11"}}, "run_times": ["a search for a fragment's poses with the learned potential PET-MAD (84 atoms): 538 s on 16 vCPUs (Intel Xeon).", "a search for a step's saddles with the learned potential PET-MAD (84 atoms): 1,273 s on 16 vCPUs (Intel Xeon).", "rev-vdW-DF2 search for a saddle and its ends in our DFT code, with the learned potential PET-MAD choosing the steps (84 atoms): 1,343 s on 16 vCPUs (Intel Xeon).", "rev-vdW-DF2 relaxation of a slab in our DFT code (72 atoms): 34 s on 16 vCPUs (AMD EPYC).", "rev-vdW-DF2 single point on a slab in our DFT code, with a search for lower electronic states, 3 runs (72 to 84 atoms): 25 to 946 s each on 16 vCPUs (AMD EPYC, Intel Xeon).", "r²SCAN+rVV10 single point on a slab in our DFT code, with a search for lower electronic states, 2 runs (72 to 84 atoms): 122 to 195 s each on 16 vCPUs (AMD EPYC).", "optB88-vdW single point on a slab in our DFT code, with a search for lower electronic states, 2 runs (72 to 84 atoms): 38 to 70 s each on 16 vCPUs (AMD EPYC).", "RPBE single point on a slab in our DFT code, with a search for lower electronic states, 2 runs (72 to 84 atoms): 29 to 148 s each on 16 vCPUs (AMD EPYC, Intel Xeon).", "searches for saddles and their ends with a learned potential, and not DFT (84 atoms): 26 s on one shared H100.", "rev-vdW-DF2 force constants of an adsorbate by finite differences in our DFT code, 2 runs (84 atoms): 909 to 947 s each on 16 vCPUs (AMD EPYC, Intel Xeon)."]}